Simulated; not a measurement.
{"formula": "SnAs2Te4", "space_group": "R-3m", "property": "band gap under pressure", "method": {"name": "r²SCAN+rVV10, from cells of slightly less and more volume with the shape and atoms relaxed, at 0 K", "program": "dft", "known_error": "In our tests of r²SCAN on nine mostly stiff crystals without moments, the gap's dE/d ln V was on average 1.0 eV from the measured one and its dE/dP 7 meV per GPa, though a soft crystal's error per GPa can be many times that."}, "notes": ["Its molecules, chains or layers are only weakly bound to one another, so the modulus, and any slope per GPa, is rough.", "The remaining notes are on the crystal's structure and ground state.", "The ground state's two gaps alone don't show whether spin–orbit coupling has inverted the bands.", "With spin–orbit coupling a gap in r²SCAN+rVV10 is usually too narrow, unless the bands are inverted, so it needn't be nearer the real one than the gap without."], "caution": "Some of these results are doubtful; see the notes after them.", "values": {"gap_slope_with_pressure_meV_per_GPa": -146, "gap_slope_with_log_volume_eV": 4.76, "least_direct_gap_slope_with_log_volume_eV": 4.42, "hydrostatic_bulk_modulus_GPa": 32.5}, "structure": {"cell": {"a": 4.167, "c": 40.628}, "sites": [["Sn", "3a", 0, 0, 0], ["As", "6c", 0, 0, 0.4265], ["Te", "6c", 0, 0, 0.1304], ["Te", "6c", 0, 0, 0.2852]], "relaxed_in": "r²SCAN+rVV10", "starting_structure": "a calculated one from the Alexandria database"}, "ground_state": {"method": "r²SCAN+rVV10", "program": "dft", "energy_above_hull_meV_per_atom": 30, "band_gap_eV": 0.25, "band_gap_with_spin_orbit_eV": 0.1, "magnetic_order": "none"}, "notes_on_the_results": {"notes": ["With 1% less and more volume (steps of 0.01 in ln V), and the shape and atoms relaxed, the pressure changes by +0.34 and −0.31 GPa, which is a bulk modulus of 32.5 GPa. Each 1% of volume changes a by 0.13% and c by 0.74%.", "The r²SCAN+rVV10 gap changes by −48 meV when squeezed and by +47 meV when stretched, so dE/d ln V is 4.76 eV and dE/dP is −146.2 meV per GPa.", "The least direct gap changes by −44 meV when squeezed and by +44 meV when stretched, so its dE/d ln V is 4.42 eV and its dE/dP is −135.7 meV per GPa.", "Spin–orbit coupling more than halves the gap in r²SCAN+rVV10, so these values, which leave it out, may be far off.", "The remaining notes are on the crystal's structure and ground state.", "In r²SCAN+rVV10, a gap as narrow as this crystal's is often half the real one, or less."]}, "run_times": {"this_property": ["r²SCAN+rVV10 relaxation in a fixed cell, 5 runs (7 atoms, 196 k-points): from 4 s (1 step) to 10 s (4 steps) on 16 vCPUs (AMD EPYC), summing to 36 s.", "r²SCAN+rVV10 single point with band energies, 3 runs (7 atoms, 128 k-points, bands at 93 k-points): 8 to 11 s each on 16 vCPUs (AMD EPYC), summing to 27 s.", "Together these used 17 vCPU-minutes."]}}